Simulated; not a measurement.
{"formula": "AmAsO4", "space_group": "I4_1/a", "property": "magnetic ordering temperature, exchange couplings and magnons", "method": {"name": "r²SCAN fit to collinear orders' energies, with a classical Monte Carlo", "program": "The DFT code and UppASD 6.0.2", "known_error": "Our tests had too few crystals with such spins to give its error."}, "notes": ["The couplings are from the energies of collinear orders, with the relaxed crystal held. 12 runs were made, in cells of up to 24 atoms. The k-meshes have 60 to 128 points.", "The Curie–Weiss temperature is much rougher than an ordering temperature, and can have the wrong sign where couplings compete.", "With the same couplings, quantum spins S would have mean-field and Curie–Weiss temperatures (S + 1)/S times as large as these classical ones.", "The remaining notes are on the crystal's structure and ground state.", "Nearly all the compounds of Am from which the hull is built are copies of like elements' compounds, so a missing competing phase is likelier than usual.", "A partly filled 5f shell has several states in r²SCAN, and a calculation can end in one that is up to 0.1 eV per atom above the lowest, with another gap and another ranking of the magnetic orders. In our tests against measurement, r²SCAN bound trivalent americium too weakly, by about 0.8 eV for each Am atom, and tetravalent by 0.4. So it can make americium divalent where it really isn't.", "The ground state's moments on americium are the spins alone, without the orbital moments that spin–orbit coupling brings. In trivalent americium, the usual kind, the orbital moment cancels the spin, so americium may really have no moment.", "r²SCAN puts the filled 5f levels of americium too high and the empty ones too low, so the real gap may be much wider than r²SCAN's, as it was by 1.5 to 2 eV in our tests of three dioxides.", "The ground state's two gaps alone don't show whether spin–orbit coupling has inverted the bands.", "With spin–orbit coupling a gap in r²SCAN is usually too narrow, unless the bands are inverted, so it needn't be nearer the real one than the gap without.", "r²SCAN can choose the wrong magnetic order, or give one to a crystal that really has none."], "caution": "Some of these results are doubtful; see the notes after them.", "values": {"neel_temperature_K": null}, "structure": {"origin_choice": 2, "cell": {"a": 5.124, "c": 11.502}, "sites": [["Am", "4a", 0, 0.25, 0.125], ["As", "4b", 0, 0.25, 0.625], ["O", "16f", 0.1376, 0.0059, 0.704]], "relaxed_in": "r²SCAN", "starting_structure": "a guess, made by putting other elements into another crystal's structure, with its cell estimated from like compounds, by learned potentials and a fit to DFT's volumes"}, "ground_state": {"method": "r²SCAN", "program": "dft", "energy_above_hull_meV_per_atom": 0, "magnetic_order": "antiferromagnetic"}, "notes_on_the_results": {"notes": ["The fit is too poor for any of the figures below to be given as a value. Such a misfit comes from couplings of more than two spins, from orbitals that are filled differently in different orders, or from longer couplings than could be fitted.", "They are fitted to E = −Σ J e·e over pairs of unit vectors, so a positive J favours parallel spins. There are 5 couplings, out to 7.2 Å, which take in those of longer bonds. Of the couplings, 3 are too small to tell from none, and taken as none. The fit has no separate term for one bond within that reach, at 6.41 Å, so its coupling is either missing or taken in by others. The fit misses the energies by 27 meV per spin, where those energies span 250 meV per spin. The spins are Am 6.0 μB, by the orders' net moments. Spin–orbit coupling is left out, and the functional describes the f moments of Am badly, so what follows may be far from the truth.", "The chief couplings in meV, each with the first atom's number of such neighbours and how their spins lie: Am–Am −27.8 (4 at 3.85 Å, opposed), −25.8 (4 at 6.41 Å, opposed).", "All of one atom's couplings add up to: Am +214 meV. In such a sum each counts as positive where it favours this order. In the model, parallel spins lie 214 meV per spin above this order, with the structure held.", "In the model this order is stable against every small turn, so no spiral, canting or other order lies lower.", "In a classical Monte Carlo (UppASD) it orders at 659 K, against 829 K in mean field. The Curie–Weiss temperature is −829 K for these classical spins.", "Magnons, by UppASD's linear spin-wave theory without anisotropy: their band is 71 meV wide, and long waves travel at 34 km/s."]}, "run_times": {"this_property": ["r²SCAN single point, 2 runs (12 atoms, 128 k-points, spin-polarised): 46 to 67 s each on 4 vCPUs (Intel Xeon).", "r²SCAN single point, 10 runs (24 atoms, spin-polarised): from 26 s (64 k-points) to 4.6 min (80 k-points) on 16 vCPUs, summing to 17 min.", "UppASD, classical Heisenberg Monte Carlo temperature scan with the model's ground state and spin waves (2 spins and 8 couplings per cell, supercells of some thousands of spins): 19 s on 16 vCPUs (AMD EPYC).", "Together these used 4.8 vCPU-hours."]}}